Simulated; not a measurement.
{"formula": "C3H7NO2", "space_group": "Pna2_1", "property": "effective masses", "method": {"name": "r²SCAN+rVV10 without spin–orbit coupling or phonons, as the bare bands' conductivity masses, averaged over each edge's carriers at 300 K", "program": "The DFT code and BoltzTraP2 26.3.1"}, "notes": ["A carrier's mass is the harmonic mean over directions.", "The distance to the next band is the least at one k-point, among the states within 0.1 eV of the edge.", "A density-of-states mass gives the effective density of states at 300 K, and can lie under the conductivity mass where a band isn't parabolic.", "Coordinates of k are in the reciprocal axes of the conventional cell.", "The remaining notes are on the crystal's structure and ground state.", "In a crystal of molecules, the gap in r²SCAN+rVV10 was typically 35 to 45% narrower than by G₀W₀ in our tests."], "structure": {"cell": {"a": 11.773, "b": 5.852, "c": 5.81}, "sites": [["C", "4a", 0.0902, -0.0022, 0], ["C", "4a", 0.1442, 0.3031, 0.2864], ["C", "4a", 0.1637, 0.2071, 0.0443], ["H", "4a", 0.0003, 0.0434, 0.0039], ["H", "4a", 0.0566, 0.4434, 0.8813], ["H", "4a", 0.106, 0.8661, 0.1286], ["H", "4a", 0.1095, 0.9271, 0.8305], ["H", "4a", 0.1516, 0.3166, 0.7042], ["H", "4a", 0.1963, 0.5188, 0.8928], ["H", "4a", 0.2535, 0.1631, 0.0249], ["O", "4a", 0.0896, 0.4843, 0.3084], ["O", "4a", 0.1856, 0.1856, 0.4494], ["N", "4a", 0.1391, 0.3848, 0.8693]], "relaxed_in": "r²SCAN+rVV10", "starting_structure": "a measured one from the Crystallography Open Database"}, "values": {"electron_mass_mₑ": 6.5, "electron_masses_by_direction_mₑ": {"along b": 4.0, "along c": 5.4, "along a": 46}, "electron_density_of_states_mass_mₑ": 11, "effective_density_of_conduction_states_at_300_K_per_cm3": 9.5e+20, "conduction_bottom_at": "near k = (0.5, 0.5, 0.42)", "distance_to_the_next_conduction_band_eV": 0.0, "hole_mass_mₑ": 5.2, "hole_masses_by_direction_mₑ": {"along c": 4.3, "along a": 4.6, "along b": 7.8}, "hole_density_of_states_mass_mₑ": 4.4, "effective_density_of_valence_states_at_300_K_per_cm3": 2.3e+20, "valence_top_at": "Γ", "distance_to_the_next_valence_band_eV": 0.0}, "ground_state": {"method": "r²SCAN+rVV10", "program": "dft", "energy_above_hull_meV_per_atom": 75, "magnetic_order": "none"}, "notes_on_the_results": {"notes": ["The remaining notes are on the crystal's structure and ground state.", "Its volume ends 5% smaller than in the measured structure from which it began. The calculation leaves out thermal and zero-point expansion."], "on_the_method": {"known_error": "We have no test on crystals of molecules or on bands as narrow as its electrons' and holes', whose masses depend strongly on the functional, and whose real carriers often hop as small polarons."}}, "run_times": {"this_property": ["r²SCAN+rVV10 single point with band energies, 7 runs (52 atoms, 24 k-points): from 15 s (bands at 1 k-point) to 1.8 min (bands at 320 k-points) on 16 vCPUs (Intel Xeon), summing to 6.8 min.", "BoltzTraP2, band interpolation and Boltzmann transport (52 atoms, 12 bands, 482 irreducible k-points): 13 s on 4 vCPUs (AMD EPYC).", "Together these used 1.8 vCPU-hours."]}}